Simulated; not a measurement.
{"title": "SiH₂Cl₂(g) → SiHCl₂* + H*, at two bonded surface atoms (bare Ge and bare Ge) on otherwise H-covered Ge(110)", "sort": "dissociative adsorption", "process": "epitaxy on Ge from the vapour, or its doping, pretreatment or contamination", "equation": "SiH₂Cl₂(g) → SiHCl₂* + H*", "surface": "H-covered Ge(110): unreconstructed. Each dangling bond bears H, except at the reacting site. The site is two bonded surface atoms (Ge and Ge), which are bare. What it costs to uncover a site isn't counted. In the equation, * marks a group on the surface.", "molecules": ["dichlorosilane"], "series": [{"series": "dissociative adsorption, as the crystal changes (reaction: SiH₂Cl₂(g) → SiHCl₂* + H*; face: (110); cover of the other sites: H; site: two bonded surface atoms)", "what_changes": "the crystal", "here": "Ge, at two bonded surface atoms (bare Ge and bare Ge)"}, {"series": "dissociative adsorption, as the reaction changes (crystal: Ge; face: (110); cover of the other sites: H; at two bonded surface atoms (bare Ge and bare Ge))", "what_changes": "the reaction", "here": "SiH₂Cl₂(g) → SiHCl₂* + H*"}, {"series": "dissociative adsorption, as the face changes (reaction: SiH₂Cl₂(g) → SiHCl₂* + H*; crystal: Ge; cover of the other sites: H)", "what_changes": "the face", "here": "(110), at two bonded surface atoms (bare Ge and bare Ge)"}], "method": {"slab": "The slab has 5 atomic layers, and was built at the bulk's r²SCAN+rVV10 lattice constants. Its lowest layer is held, as is the underside's ending of H. The top's reconstruction and cover were chosen, and weren't tested against others. For this record DFT relaxed all but the 24 held atoms of the slab's 82 (Ge₆₀H₂₂), in a periodic cell of 12.00 by 11.31 Å at 90° (1.36 nm²) that is 27.5 Å high.", "dft": "Plane-wave PAW DFT in our DFT code, with a cutoff of 510 eV (around which the plane waves fade out), a 2×2 mesh of k-points shifted from Γ by 0.5 and 0.5 of a step, Gaussian smearing of 0.02 eV and a dipole correction. Each gas is one molecule in a box, at the same cutoff. Structures were converged on r²SCAN+rVV10's own forces, to 0.03 eV/Å unless a doubt says otherwise, by our optimiser, in which a learned potential only chooses the next point. Each energy is then a single point with a search for lower electronic states, magnetic ones included. The values in HSE06-D3(BJ), rev-vdW-DF2 and RPBE are such single points on r²SCAN+rVV10's structures, and not those methods' own minima or saddles. RPBE has no dispersion term, so can put a state that dispersion binds, as it does a large adsorbed molecule, far too high.", "search": "Paths were searched with the potential PET-MAD (PET-MAD-S 1.6, learned from r²SCAN without spin), with D3(BJ) added. From 2 choices of reacting atoms it relaxed 102 poses with the bonds half made, tried to climb from 12 of them to saddles, and drove the bonds from 10 other starts, and found 9 paths, repeats included. 3 of the lowest paths were then tried in DFT. The record gives one that runs downhill from the gas if there is one, and otherwise the lowest, preferring those without side reactions. Each saddle has a negative curvature in DFT, and was followed down on both sides. A lower path, or another reaction altogether, may exist. Any barrier between the gas and the path's start wasn't searched for in DFT.", "clusters": "A value “on a cluster” is the slab's in HSE06-D3(BJ), plus the named method's less HSE06-D3(BJ)'s on H14Cl2Ge6Si, which is cut from each structure around the reacting atoms, with H on its 10 cut bonds. A gas is its own cluster. Those runs are our DFT code's, all-electron and scalar-relativistic, with the functionals in x2c-TZVPPall with added diffuse functions, and with no counterpoise correction. Whatever the cluster leaves out, such as most of a molecule's binding by dispersion, stays the hybrid's. As a test of the cut, the change from r²SCAN+rVV10 to HSE06-D3(BJ) in the barrier differs by 0.04 eV between cluster and slab, or 6% of that value.", "zero_point_terms": "They are harmonic, from the vibrations of 13 atoms at and around the reacting bonds, with all the others held. Each is for r²SCAN+rVV10's own states, and needn't suit a method whose value is between others.", "warnings": "The optimiser's points go through the program's interface for dynamics, which can warn of a trajectory's energy whenever the search jumps to an unrelated structure. A real change of electronic state at a given structure shows against its single point, and is then listed as a doubt."}, "known_errors": ["This sort of step missed our check against measurements. Against 3 measured activation energies of hydrides' and HCl's sticking on Si(001) and Ge(001), with zero-point terms added and the lowest of our mechanisms for each, r²SCAN+rVV10 was off by 0.33 eV on average (98% of their mean size), and too low in each. On the same structures the error was 0.26 eV (77%) in HSE06-D3(BJ), 0.21 eV (62%) in rev-vdW-DF2, 0.19 eV (57%) in RPBE. An apparent activation energy of sticking is only a rough measure of the saddle's energy from the gas.", "In 94 random steps of this kind, a second search with two to four times the tries found a path more than 0.1 eV lower, or one with no barrier, in 6, where barriers averaged 1.0 eV. Six slower ones hadn't ended, and neither search can find a mechanism that wasn't among its routes.", "On our structures, mostly of non-metals, VASP's single points repeated 133 of r²SCAN+rVV10's barriers to 0.008 eV on average (1% of their mean size), and 159 reaction energies to 0.012 eV (1%). A finer k-mesh moved such values by under 0.01 eV on average (under 1%), and by 0.17 eV at most.", "Energies are electronic ones, extrapolated to no smearing, with no zero-point, thermal or entropy terms and no spin–orbit coupling. They hold for this slab and coverage, and the slab's size wasn't varied for this case."], "reacting_bonds": {"site_and_mechanism": "SiHCl₂ goes to a surface Ge atom and H to the other", "bonds_to_form": ["Si83–Ge4", "H86–Ge8"], "bonds_to_break": ["Si83–H86"]}, "outcome": "One saddle was found on the path.", "values": [{"quantity": "barrier", "definition": "The energy of the saddle less that of the path's start.", "eV": {"r²SCAN+rVV10": 0.72, "HSE06-D3(BJ)": 0.8, "rev-vdW-DF2": 0.89, "RPBE": 0.86, "ωB97M-V on a cluster": 0.96}, "agreement": "The slab's 3 methods with dispersion span 0.17 eV, or 24% of r²SCAN+rVV10's value.", "zero_point_term_to_add_eV": {"r²SCAN+rVV10": -0.04}}, {"quantity": "saddle's energy from the gas", "definition": "The energy of the saddle less that of the reactants apart. It's negative where the saddle lies below the gas's level.", "eV": {"r²SCAN+rVV10": 0.34, "HSE06-D3(BJ)": 0.25, "rev-vdW-DF2": 0.55, "RPBE": 1.11, "ωB97M-V on a cluster": 0.47}, "agreement": "The slab's 3 methods with dispersion agree on the sign, and span 0.30 eV, or 88% of r²SCAN+rVV10's value. RPBE, without dispersion, has the same sign as r²SCAN+rVV10.", "zero_point_term_to_add_eV": {"r²SCAN+rVV10": -0.04}}, {"quantity": "reverse barrier", "definition": "The energy of the saddle less that of the path's end.", "eV": {"r²SCAN+rVV10": 2.08, "HSE06-D3(BJ)": 2.17, "rev-vdW-DF2": 1.87, "RPBE": 1.77, "ωB97M-V on a cluster": 2.34}, "agreement": "The slab's 3 methods with dispersion span 0.30 eV, or 14% of r²SCAN+rVV10's value.", "zero_point_term_to_add_eV": {"r²SCAN+rVV10": -0.05}}, {"quantity": "largest rise", "definition": "Each method's own largest rise from one state to a later one, between the reactants and the products, among the states that it calculated. In r²SCAN+rVV10 it's from the path's start to the saddle.", "eV": {"r²SCAN+rVV10": 0.72, "HSE06-D3(BJ)": 0.8, "rev-vdW-DF2": 0.89, "RPBE": 1.11, "ωB97M-V on a cluster": 0.96}, "agreement": "The slab's 3 methods with dispersion span 0.17 eV, or 24% of r²SCAN+rVV10's value.", "zero_point_term_to_add_eV": {"r²SCAN+rVV10": -0.04}}, {"quantity": "adsorption energy", "definition": "The energy of the path's start less that of the reactants apart. It's negative where the gas binds, before it reacts. Only places near the reacting sites were searched.", "eV": {"r²SCAN+rVV10": -0.38, "HSE06-D3(BJ)": -0.55, "rev-vdW-DF2": -0.34, "RPBE": 0.25, "ωB97M-V on a cluster": -0.48}, "agreement": "The slab's 3 methods with dispersion agree on the sign, and span 0.21 eV, or 55% of r²SCAN+rVV10's value. RPBE, without dispersion, has the opposite sign to r²SCAN+rVV10.", "zero_point_term_to_add_eV": {"r²SCAN+rVV10": 0.0}}, {"quantity": "reaction energy", "definition": "The energy of the path's end less that of the reactants apart. It's negative where the step releases energy. The product is the minimum in which this path ends, and may not be the lowest.", "eV": {"r²SCAN+rVV10": -1.74, "HSE06-D3(BJ)": -1.92, "rev-vdW-DF2": -1.32, "RPBE": -0.66, "ωB97M-V on a cluster": -1.86}, "agreement": "The slab's 3 methods with dispersion agree on the sign, and span 0.60 eV, or 34% of r²SCAN+rVV10's value. RPBE, without dispersion, has the same sign as r²SCAN+rVV10.", "zero_point_term_to_add_eV": {"r²SCAN+rVV10": 0.02}}], "rate_constants": {"about": "log₁₀ of rates in s⁻¹ over one saddle at one site, by harmonic transition-state theory. Each takes its method's energies, and r²SCAN+rVV10's quantum vibrations of the atoms that the zero-point terms cover, with those under 50 cm⁻¹ raised to that. The spread is that of the methods with dispersion. It isn't the whole error, since tunnelling, other paths, anharmonic motion and the other atoms' entropy are left out. None is given where a barrier is too low for the theory, or from a molecule that the method binds by under 3kT. They haven't been checked against measurements, and aren't rates of growth or etching.", "tables": [{"of": "From the gas over the saddle. It's for a free site and an ideal gas at 1 Torr, and holds while adsorbed molecules mostly desorb again. None is given where they would mostly fill the site.", "rates": [{"celsius": 300, "log10_per_second": {"r²SCAN+rVV10": -2.3, "HSE06-D3(BJ)": -1.5, "rev-vdW-DF2": -4.1, "RPBE": -9.1, "ωB97M-V on a cluster": -3.5}, "spread_in_decades": 2.6}, {"celsius": 400, "log10_per_second": {"r²SCAN+rVV10": -1.8, "HSE06-D3(BJ)": -1.1, "rev-vdW-DF2": -3.4, "RPBE": -7.6, "ωB97M-V on a cluster": -2.8}, "spread_in_decades": 2.3}, {"celsius": 500, "log10_per_second": {"r²SCAN+rVV10": -1.4, "HSE06-D3(BJ)": -0.8, "rev-vdW-DF2": -2.8, "RPBE": -6.4, "ωB97M-V on a cluster": -2.3}, "spread_in_decades": 2.0}]}, {"of": "From the path's start over the saddle. The molecule can desorb instead, so this doesn't rank gases by how readily they react.", "rates": [{"celsius": 300, "log10_per_second": {"r²SCAN+rVV10": 5.5, "HSE06-D3(BJ)": 4.9, "rev-vdW-DF2": 4.0, "RPBE": null, "ωB97M-V on a cluster": 3.4}, "spread_in_decades": 2.1}, {"celsius": 400, "log10_per_second": {"r²SCAN+rVV10": 6.4, "HSE06-D3(BJ)": 5.8, "rev-vdW-DF2": 5.1, "RPBE": null, "ωB97M-V on a cluster": 4.6}, "spread_in_decades": 1.8}, {"celsius": 500, "log10_per_second": {"r²SCAN+rVV10": 7.1, "HSE06-D3(BJ)": 6.6, "rev-vdW-DF2": 6.0, "RPBE": null, "ωB97M-V on a cluster": 5.5}, "spread_in_decades": 1.6}]}, {"of": "Backwards from the path's end over the saddle.", "rates": [{"celsius": 300, "log10_per_second": {"r²SCAN+rVV10": -5.0, "HSE06-D3(BJ)": -5.8, "rev-vdW-DF2": -3.1, "RPBE": -2.3, "ωB97M-V on a cluster": -7.2}, "spread_in_decades": 4.1}, {"celsius": 400, "log10_per_second": {"r²SCAN+rVV10": -2.3, "HSE06-D3(BJ)": -3.0, "rev-vdW-DF2": -0.7, "RPBE": 0.0, "ωB97M-V on a cluster": -4.2}, "spread_in_decades": 3.5}, {"celsius": 500, "log10_per_second": {"r²SCAN+rVV10": -0.3, "HSE06-D3(BJ)": -0.9, "rev-vdW-DF2": 1.0, "RPBE": 1.7, "ωB97M-V on a cluster": -2.0}, "spread_in_decades": 3.0}]}]}, "states": {"about": "All of these are r²SCAN+rVV10's, unless a key names another method. An atom's number is its place in the cell, and a bonded neighbour is any atom within about 1.3 times the sum of the covalent radii, which at a saddle can be a mere contact. Energies count from the surface before the step, with any arriving gas far away. An imaginary wavenumber is from DFT's curvature along a direction that the optimiser's model gave, so its size is a lower limit. Stiff vibrations are the harmonic ones above 1300 cm⁻¹, of the atoms around the reacting bonds alone. Bader's charges are left out where their basins were doubtful, and on a slab with covalent bonds between like atoms, where their signs can mislead. Löwdin's are on another scale, and are too positive by the electrons that their orbitals miss, as their mean shows. A slab's gap and edges are those of the whole thin slab at its k-points, surface states and underside included, so they aren't the material's own. Those points omit Γ, so they can overstate even the slab's gap, and serve only to compare states. Where a molecule has no bound empty level, its LUMO is a state of its box. The dipole is the whole cell's, and is positive where its positive end is on top.", "in_order": [{"state": "the surface before the step", "is": "a minimum", "stiff_vibrations_per_cm": [2015, 2043], "bonded_neighbours_Å": {"Ge4": "Ge8 2.43, Ge7 2.43, Ge16 2.43", "Ge8": "Ge4 2.43, Ge5 2.50, Ge20 2.57"}, "loewdin_charges_e": {"Ge4": 0.18, "Ge8": -0.08, "mean of all atoms": 0.03}, "gap_eV": {"r²SCAN+rVV10": 0.98, "HSE06-D3(BJ)": 1.33}, "band_edges_from_the_vacuum_eV": {"r²SCAN+rVV10": {"highest_filled": -5.0, "lowest_empty": -4.02}, "HSE06-D3(BJ)": {"highest_filled": -5.14, "lowest_empty": -3.81}}, "dipole_e_Å": -0.06}, {"state": "the arriving gas", "is": "a molecule of SiH₂Cl₂", "lengths_Å": {"Si83–H86": 1.47}, "stiff_vibrations_per_cm": [2268, 2280], "bonded_neighbours_Å": {"Si83": "H86 1.47, H87 1.47, Cl84 2.04, Cl85 2.04", "H86": "Si83 1.47"}, "loewdin_charges_e": {"Si83": 0.97, "H86": -0.08, "mean of all atoms": 0.07}, "homo_lumo_gap_eV": {"r²SCAN+rVV10": 7.38, "HSE06-D3(BJ)": 8.03}}, {"state": "the path's start", "is": "a minimum", "energy_eV": -0.38, "lengths_Å": {"Si83–Ge4": 4.09, "H86–Ge8": 2.43, "Si83–H86": 1.49}, "stiff_vibrations_per_cm": [2008, 2050, 2122, 2282], "bonded_neighbours_Å": {"Ge4": "Ge8 2.44, Ge7 2.50, Ge16 2.57", "Ge8": "Ge20 2.44, Ge5 2.44, Ge4 2.44", "Si83": "H87 1.47, H86 1.49, Cl84 2.04, Cl85 2.04", "H86": "Si83 1.49"}, "loewdin_charges_e": {"Ge4": -0.1, "Ge8": 0.17, "Si83": 0.94, "H86": -0.11, "mean of all atoms": 0.03}, "gap_eV": {"r²SCAN+rVV10": 1.08, "HSE06-D3(BJ)": 1.42}, "dipole_e_Å": -0.09}, {"state": "the saddle", "is": "a saddle", "energy_eV": 0.34, "lengths_Å": {"Si83–Ge4": 2.69, "H86–Ge8": 1.72, "Si83–H86": 1.71}, "angles_deg": {"H86–Si83–Ge4": 77, "Si83–H86–Ge8": 123}, "imaginary_wavenumber_per_cm": 133, "stiff_vibrations_per_cm": [1453, 2016, 2078, 2216], "bonded_neighbours_Å": {"Ge4": "Ge8 2.44, Ge16 2.46, Ge7 2.46, Si83 2.69", "Ge8": "H86 1.72, Ge4 2.44, Ge20 2.44, Ge5 2.45", "Si83": "H87 1.48, H86 1.71, Cl84 2.04, Cl85 2.10, Ge4 2.69", "H86": "Si83 1.71, Ge8 1.72"}, "loewdin_charges_e": {"Ge4": -0.16, "Ge8": 0.17, "Si83": 0.9, "H86": -0.07, "mean of all atoms": 0.03}, "gap_eV": {"r²SCAN+rVV10": 1.19, "HSE06-D3(BJ)": 1.57}, "dipole_e_Å": -0.27}, {"state": "the path's end", "is": "a minimum", "energy_eV": -1.74, "lengths_Å": {"Si83–Ge4": 2.4, "H86–Ge8": 1.54, "Si83–H86": 4.07}, "stiff_vibrations_per_cm": [2050, 2052, 2063, 2242], "bonded_neighbours_Å": {"Ge4": "Si83 2.40, Ge7 2.44, Ge8 2.44, Ge16 2.45", "Ge8": "H86 1.54, Ge5 2.43, Ge20 2.44, Ge4 2.44", "Si83": "H87 1.48, Cl84 2.06, Cl85 2.06, Ge4 2.40", "H86": "Ge8 1.54"}, "loewdin_charges_e": {"Ge4": -0.06, "Ge8": 0.1, "Si83": 0.81, "H86": -0.02, "mean of all atoms": 0.03}, "gap_eV": {"r²SCAN+rVV10": 2.11, "HSE06-D3(BJ)": 2.46}, "dipole_e_Å": -0.2}]}, "structures": {"about": "Positions in Å of the reacting groups and the atoms that hold them, with the vacuum along +z. The slab is periodic in its plane, so two bonded atoms may be printed a cell apart. The minima and saddles are r²SCAN+rVV10's.", "the path's start": "Ge4 1.92 3.97 15.67; Ge5 5.96 4.25 15.15; Ge7 0.06 5.58 15.20; Ge8 3.79 5.30 14.84; Ge16 2.05 2.91 13.34; Ge20 3.97 7.09 13.19; Si83 3.62 6.96 17.88; Cl84 4.75 5.49 18.72; Cl85 3.97 8.73 18.82; H86 4.06 7.09 16.46; H87 2.20 6.61 17.97", "the saddle": "Ge4 1.96 4.06 15.39; Ge5 6.04 4.23 15.16; Ge7 0.07 5.62 15.15; Ge8 3.92 5.43 14.91; Ge16 1.97 2.79 13.28; Ge20 4.02 7.17 13.20; Si83 2.83 5.12 17.70; Cl84 3.93 3.58 18.48; Cl85 3.41 6.78 18.85; H86 3.74 5.97 16.54; H87 1.41 5.12 18.07", "the path's end": "Ge4 2.00 4.26 15.23; Ge5 6.01 4.26 15.19; Ge7 -0.01 5.64 15.20; Ge8 4.01 5.64 15.20; Ge16 2.00 2.82 13.25; Ge20 4.00 7.07 13.22; Si83 2.00 3.12 17.34; Cl84 3.66 3.69 18.42; Cl85 0.33 3.69 18.42; H86 4.01 6.54 16.45; H87 1.99 1.64 17.32"}, "run_times": ["relaxations with the learned potential PET-MAD and D3(BJ) (82 atoms): 18 s on 8 vCPUs (Intel Xeon).", "search for the step's paths with the learned potential PET-MAD and D3(BJ) (87 atoms): 796 s on 16 vCPUs (Intel Xeon).", "r²SCAN+rVV10 relaxation in our DFT code, with the learned potential PET-MAD choosing the steps, 4 runs (82 to 87 atoms): 89 to 131 s each on 16 vCPUs (AMD EPYC).", "r²SCAN+rVV10 single point in our DFT code, with a search for lower electronic states, 7 runs (82 to 87 atoms): 129 to 279 s each on 16 vCPUs (AMD EPYC, Intel Xeon).", "r²SCAN+rVV10 relaxation of a molecule in our DFT code, with the learned potential PET-MAD choosing the steps (5 atoms): 17 s on 8 vCPUs (AMD EPYC).", "r²SCAN+rVV10 single point of a molecule in our DFT code, with a search for lower electronic states (5 atoms): 21 s on 8 vCPUs (AMD EPYC).", "r²SCAN+rVV10 search for saddles and their ends in our DFT code, with the learned potential PET-MAD choosing the steps (87 atoms): 1,492 s on 16 vCPUs (AMD EPYC).", "rev-vdW-DF2 single point of a molecule in our DFT code, with a search for lower electronic states (5 atoms): 11 s on 8 vCPUs (AMD EPYC).", "RPBE single point of a molecule in our DFT code, with a search for lower electronic states (5 atoms): 7 s on 8 vCPUs (AMD EPYC).", "HSE06-D3(BJ) single point of a molecule in our DFT code, with a search for lower electronic states (5 atoms): 16 s on 8 vCPUs (AMD EPYC).", "rev-vdW-DF2 single point in our DFT code, with a search for lower electronic states (82 atoms): 182 s on 16 vCPUs (AMD EPYC).", "RPBE single point in our DFT code, with a search for lower electronic states (82 atoms): 160 s on 16 vCPUs (Intel Xeon).", "HSE06-D3(BJ) single point in our DFT code, with a search for lower electronic states (82 atoms): 23 s on one H200.", "rev-vdW-DF2 single points on 3 structures in our DFT code, with a search for lower electronic states (87 atoms): 676 s on 16 vCPUs (AMD EPYC).", "RPBE single points on 3 structures in our DFT code, with a search for lower electronic states (87 atoms): 520 s on 16 vCPUs (AMD EPYC).", "HSE06-D3(BJ) single points on 3 structures in our DFT code, with a search for lower electronic states (87 atoms): 74 s on one H200.", "r²SCAN+rVV10 force constants by finite differences in our DFT code, 4 runs (82 to 87 atoms): 974 to 1,739 s each on 16 vCPUs (AMD EPYC).", "r²SCAN+rVV10 force constants by finite differences in our DFT code (5 atoms): 58 s on 8 vCPUs (AMD EPYC).", "single points of a molecule or a capped cluster in HSE06-D3(BJ), ωB97M-V, r²SCAN+rVV10, in a triple-zeta basis, in our DFT code, 5 runs (5 to 23 atoms): 3 to 69 s each on 8 vCPUs (AMD EPYC)."]}